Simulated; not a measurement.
{"formula": "LaCeRu2Sn2", "space_group": "Cm", "property": "optical response and colour of a metal", "method": {"name": "r²SCAN", "program": "dft", "known_error": "In our tests on 21 metals, its reflectance near 633 nm missed the measured one by 4 percentage points in the median, but by 19 to 28 in copper, TiN and AuAl₂, and in an earlier test by 38 in VN."}, "notes": ["The spectrum is that of independent particles, without local fields or spin–orbit coupling. The free electrons' damping isn't calculated, but taken as 0.1 eV. The transitions between bands are smeared by 0.1 eV, and their lifetimes, which would smooth peaks and dips, are left out.", "A reflectance is a flat surface's at normal incidence, and the colour is that of its mirror reflection in daylight. They and ε are means over polarisations. The film is free-standing and has that mean ε, and the sunlight is AM1.5G. The sphere is far smaller than the wavelength, and a value for a range is a mean over photon energy.", "The lowest plasmon is taken as the first energy at which ε₁ rises through zero with an ε₂ under 2, or under 5 if that zero is sharp. The strongest peak of energy loss can lie far higher. Over 8 eV ε₁ often grazes zero, so the plasmon can be many eV wide, and another zero could have counted. Its energy hasn't been tested against measurement.", "The remaining notes are on the crystal's structure and ground state.", "r²SCAN leaves the 4f electron of trivalent Ce at the Fermi level, which can make an insulator a metal. A partly filled 4f shell has several states in r²SCAN, and a calculation can end in one that is up to 0.1 eV per atom above the lowest."], "values": {"unscreened_plasma_energy_of_free_electrons_eV": 2.22, "least_unscreened_plasma_energy_over_polarisations_eV": 1.39, "polarisation_of_plasmon_and_onset": "in the direction in which the crystal conducts best", "lowest_plasmon_eV": 13.48, "interband_onset_eV": null, "reflectance_percent": {"450 nm": 46, "550 nm": 47, "633 nm": 49, "650 nm": 50}, "permittivity_at_633_nm": {"ε1": 5.1, "ε2": 20}, "interband_ε2": {"0.5 eV": 31, "0.75 eV": 34, "1 eV": 30, "1.25 eV": 26, "1.5 eV": 23, "2 eV": 20, "3 eV": 14, "5 eV": 10}, "colour_CIELAB": {"L*": 75, "a*": 1, "b*": 2, "C*": 2}, "sunlight_absorbed_by_an_opaque_piece_percent": 49, "daylight_through_a_10_nm_film_percent": 25, "width_of_hyperbolic_range_eV": 0.0, "absorption_of_a_small_sphere_in_water_um2_per_um3": {"400 to 700 nm": 14, "700 to 1350 nm": 4.8}, "mean_interband_ε2_from_800_to_2500_nm": 29}, "structure": {"cell": {"a": 11.912, "b": 4.802, "c": 5.104, "beta": 104.23}, "sites": [["La", "2a", 0, 0, 0], ["Ce", "2a", 0.2687, 0, 0.6677], ["Ru", "2a", 0.3123, 0, 0.1185], ["Ru", "2a", 0.9328, 0, 0.4555], ["Sn", "2a", 0.5369, 0, 0.5142], ["Sn", "2a", 0.7121, 0, 0.1551]], "relaxed_in": "r²SCAN", "starting_structure": "a calculated one from the Materials Project"}, "ground_state": {"method": "r²SCAN", "program": "dft", "energy_above_hull_meV_per_atom": 0, "magnetic_order": "none"}, "notes_on_the_results": {"notes": ["The free electrons' plasma energy is 2.22 eV (2.5 at 31° from a, 2.5 along b and 1.4 at 17° from c). The plasmon is given for light polarised in the direction in which the crystal conducts best. That polarisation's ε₁ first rises through zero at 0.33 eV, but with an ε₂ of 36 that is too damped to count as a plasmon. The lowest zero that is sharp, or has little loss, is the plasmon at 13.48 eV.", "Up to 8 eV, the mean ε₂ of the transitions between bands has a local peak of 34 at 0.8 eV. For light polarised in the direction in which the crystal conducts best, the ε₂ of the transitions between bands is already over 1 at 0.3 eV, the lowest energy that is looked at, so no onset is given. A clear window, in which it stays under 1 just above the plasmon, is looked for only where the plasmon lies under 5 eV.", "At 633 nm, by axis, ε is 3.6 + 17i along b, 4.6 + 15i perpendicular to the bc plane and 7.3 + 28i along c. Depending on the polarisation, the reflectance runs from 44 to 56%, a contrast of 11 points by the unrounded values.", "The absorption of a small sphere of it in water has no strong, clear peak between 0.5 and 5 eV, but rises to 52 μm² per μm³ by 5 eV. The sphere's plasmon needs ε₁ near −3.5 and a small ε₂.", "From 3.84 eV to 4.60 eV, ε₁ is negative for one polarisation and positive for another. But to count as hyperbolic it has to be larger in size than ε₂ in both, and no such range is 0.05 eV wide. Within that stretch it comes nearest at 4.42 eV, where ε is −2.7 + 17i at 5° from c and 1.7 + 11i along b.", "Correlation, which makes the electrons of a narrow f band heavier, is left out, so the real plasma energies are probably lower. r²SCAN misplaces the f levels of La and Ce, so the transitions from or to them are unreliable."]}, "run_times": {"this_property": ["r²SCAN single point with independent-particle optics (6 atoms, 420 k-points, 210-point k-mesh for the optics, 116 bands, k·p interpolation between the k-points): 3.3 min on 4 vCPUs (Intel Xeon)."]}}